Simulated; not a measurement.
{"material": "amorphous Si₆₂B₂₇Ca₁₁ oxynitride with 19% N", "nominal_atomic_percent": {"B": 10.37, "Ca": 4.23, "N": 11.7, "O": 49.88, "Si": 23.82}, "how_its_cells_were_made": "The learned potential PET-MAD-S 1.6 cooled 6 melts of about 99 atoms (starting temperature 4000 to 4300 K) at 110 to 120 K/ps, with its pressure corrected to DFT's, to 45% of their starting temperature, and then to 300 K in a few ps. VASP, in r²SCAN+rVV10 without spin, then relaxed each glass's atoms and volume at 0 K. Springs kept the hot anions from pairing. So fast a quench leaves more disorder than a real glass has, and the composition may really crystallise or unmix.", "caution": "Some of these results are doubtful; see the notes after them.", "cell": "Number 3 of 6. One cell's values scatter about the glass's.", "atoms_in_the_cell": {"B": 10, "Ca": 5, "N": 12, "O": 50, "Si": 24}, "structure": {"method": "A learned potential's quench, last relaxed in r²SCAN+rVV10 by our DFT code.", "cubic_cell_side_angstrom": 11.204, "positions_angstrom": {"B": [[7.89, 0.89, 8.04], [5.89, 6.51, 2.88], [6.72, 4.56, 4.3], [7.64, 8.47, 3.07], [3.45, 10.82, 2.39], [9.45, 3.0, 0.73], [8.28, 6.07, 3.1], [8.26, 5.23, 6.07], [4.53, 3.78, 3.54], [0.32, 9.58, 2.4]], "Ca": [[9.41, 2.6, 4.75], [8.71, 7.31, 7.66], [8.72, 3.83, 8.73], [0.8, 10.92, 5.37], [10.43, 7.63, 4.63]], "N": [[0.21, 10.54, 7.66], [5.71, 7.22, 1.58], [0.99, 8.51, 1.6], [4.08, 2.51, 11.12], [8.74, 11.03, 7.85], [6.92, 5.55, 3.26], [8.5, 7.5, 3.05], [3.71, 0.53, 1.31], [3.73, 9.35, 2.26], [6.6, 9.4, 3.12], [10.75, 3.69, 1.08], [3.52, 10.43, 6.1]], "O": [[10.09, 5.69, 9.03], [7.42, 10.58, 5.54], [3.21, 7.11, 0.78], [1.69, 8.53, 6.38], [10.89, 10.61, 1.67], [1.24, 1.81, 6.68], [6.38, 1.42, 1.15], [1.83, 2.91, 2.2], [5.49, 4.02, 4.47], [2.66, 9.47, 11.02], [7.75, 4.18, 5.13], [9.84, 0.48, 5.4], [2.9, 0.07, 3.58], [9.31, 5.11, 2.99], [10.29, 10.89, 10.21], [3.5, 1.87, 5.34], [7.75, 5.24, 7.29], [0.7, 7.2, 10.45], [6.88, 8.22, 8.37], [10.45, 6.43, 1.21], [4.36, 8.01, 7.4], [8.82, 3.05, 10.81], [1.59, 5.98, 8.31], [7.29, 1.95, 8.19], [8.94, 2.27, 1.85], [7.72, 0.68, 3.29], [1.05, 3.5, 8.6], [2.42, 9.27, 8.46], [9.5, 9.03, 6.04], [4.75, 2.84, 2.6], [9.15, 6.13, 5.6], [4.68, 5.07, 0.26], [1.32, 3.29, 4.67], [0.77, 5.22, 2.99], [3.0, 0.4, 9.7], [4.98, 7.23, 9.99], [9.83, 8.71, 0.26], [3.54, 4.38, 9.16], [2.75, 4.06, 6.72], [10.52, 1.67, 8.68], [5.32, 0.3, 4.24], [10.21, 3.33, 6.74], [4.8, 9.69, 9.32], [8.43, 11.0, 0.86], [2.06, 4.32, 0.06], [3.37, 4.53, 3.6], [5.15, 7.25, 3.81], [0.26, 9.51, 3.72], [1.39, 1.74, 0.01], [11.08, 7.88, 8.18]], "Si": [[0.85, 9.07, 7.72], [6.77, 10.84, 4.11], [4.84, 1.88, 1.32], [1.13, 3.16, 0.75], [0.1, 2.6, 7.62], [4.72, 6.69, 0.28], [5.38, 8.23, 8.73], [2.25, 4.51, 8.21], [10.63, 5.09, 2.03], [3.61, 4.09, 10.75], [5.13, 8.48, 2.67], [1.85, 4.04, 3.34], [3.28, 10.03, 9.67], [0.22, 6.51, 9.04], [3.85, 0.31, 4.93], [3.23, 9.03, 6.85], [2.29, 2.76, 5.88], [2.94, 1.22, 11.1], [9.86, 10.33, 0.44], [2.62, 8.56, 1.15], [7.86, 1.06, 1.7], [10.3, 0.06, 8.64], [8.96, 10.54, 6.15], [11.1, 7.72, 0.53]]}}, "density": {"method": "The volume that VASP's r²SCAN+rVV10 gave after the learned potential's quench.", "known_error": "It was 4% from the measured density (root mean square) in 45 oxide glasses and dense films.", "g_per_cm3": 2.3}, "thermal_conductivity": {"method": "Calculated by the harmonic theory of Allen and Feldman, in r²SCAN+rVV10 without spin, by our plane-wave PAW DFT code. That relaxed the cell's atoms again at its volume, to 0.003 eV/Å, and found its force constants by perturbation theory, at 500 eV and Γ. They were interpolated to 4×4×4 wavevectors, with the long-ranged forces of the Born charges. A mode's diffusivity sums its couplings to the others by the heat flux, and we gave that sum's delta function a Gaussian's standard deviation of 1.6 meV, which is four spacings of the lower half of the modes. The modes have Bose–Einstein statistics, and the structure is frozen at every temperature. Anharmonicity, the long free paths of sound waves, any electrons' heat and a film's interfaces are left out.", "known_error": "It usually reads low, and it failed its check on films. For about 55 bulk oxide glasses at room temperature, it gave a median 0.8 of the measured value, and 0.65 to 1.1 for eight in ten. About a quarter of those were measured as diffusivities, which we multiplied by our own heat capacities. For 19 oxide and nitride films the median was 0.8 too, but that range was 0.5 to 1.6, and it predicted the changes between one laboratory's films no better than assuming none. In–Zn and In–Ga–Zn oxides read 0.45 to 0.75, and no oxide of Hf or Zr could be checked. Other temperatures are nearly unchecked, and the cold values can be much lower still, as Si₃N₄'s was at 100 K.", "at_300_k_w_per_m_k": 0.818, "along_x_y_and_z_at_300_k_w_per_m_k": [0.814, 0.867, 0.774], "by_temperature_w_per_m_k": {"100 K": 0.416, "150 K": 0.571, "200 K": 0.679, "250 K": 0.758, "300 K": 0.818, "400 K": 0.902, "500 K": 0.955, "600 K": 0.99}}, "dielectric_response": {"method": "Perturbation theory in r²SCAN+rVV10 by our DFT code, on a shifted 2×2×2 mesh, with the ions' part from the harmonic modes at Γ. One soft mode can dominate that part in a cell.", "known_error": "These weren't themselves checked against measurements. In 356 oxide cells both constants were a median 2% above those of a method in VASP, whose static constant erred by about 25% against measured oxides. That one was 1.6 to 1.8 times too high for five of nine films with much La or Zr, and only 0.4 to 0.6 of the four highest measured constants, those of Nb₂O₅, SrTa₂O₆, LaLuO₃ and a bismuth borate.", "electronic_dielectric_constant": 2.47, "static_dielectric_constant": 5.18, "mean_born_charges_e": {"B": 1.99, "Ca": 2.36, "N": -1.94, "O": -1.67, "Si": 3.13}}, "notes_on_the_results": {"caution": ["In this cell, as last relaxed in r²SCAN+rVV10 by our DFT code, boron has only two neighbours within 2 Å at 2 of 10 sites. The learned potential's fast quench often leaves such atoms, which a real glass needn't have. In r²SCAN+rVV10, cells with them typically have a harmonic mode at 1,800 to 2,100 cm⁻¹, which cells without them lack."]}, "run_times": ["r²SCAN+rVV10 relaxation, perturbation theory with a field and Allen–Feldman sums in our DFT code (101 atoms): 380 s on 16 vCPUs (AMD EPYC)."]}